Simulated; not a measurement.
{"formula": "CaSc2In2", "space_group": "P4/mbm", "property": "magnetic ground state among collinear orders", "method": {"name": "r²SCAN", "program": "dft", "known_error": "On metals with no moment on V to Ni or in an f shell in our tests, it told rightly whether a magnet has a net moment or is an antiferromagnet in 4 of 7, gave moments to 7 of 18 that have no magnetic order, and made weak magnets' moments several times too large. Its competing phases and elements may have used any of our builds. Put on one zero, their energies agreed within 0.13 meV per atom in nine of ten, but about one magnetic run in fifty ended in another state."}, "notes": ["The moments are spins alone, and a site's is that within a sphere whose radius is about 0.4 of its atom's shortest bond.", "r²SCAN can give a metal moments that are too large, or that the real one lacks, and can choose the wrong order."], "caution": "Some of these results are doubtful; see the notes after them.", "structure": {"cell": {"a": 8.831, "c": 3.23}, "sites": [["Ca", "2a", 0, 0, 0], ["Sc", "4g", 0.1199, 0.6199, 0], ["In", "4h", 0.3232, 0.8232, 0.5]], "relaxed_in": "r²SCAN", "starting_structure": "a calculated one from the Alexandria database"}, "values": {"magnetic_order": "antiferromagnetic", "kind_of_order_is_decided_in_this_method": false, "net_moment_μB_per_formula_unit": 0.0, "site_moments_μB": {"Sc": [0.29, -0.29, 0.26, -0.26]}, "list_of_orders": [{"order": "the ground state's order (spins opposed in none of the Sc–Sc pairs at 2.99 Å, none at 3.24 Å, half at 4.97 Å and all at 7.03 Å)", "energy_meV_per_magnetic_atom": -3.6}, {"order": "parallel spins", "energy_meV_per_magnetic_atom": 0}, {"order": "spins opposed in none of the Sc–Sc pairs at 2.99 Å, none at 3.24 Å, all at 4.97 Å and none at 7.03 Å", "energy_meV_per_magnetic_atom": 1.4}, {"order": "spins opposed in none of the Sc–Sc pairs at 2.99 Å, half at 3.24 Å, none at 4.97 Å and none at 7.03 Å", "energy_meV_per_magnetic_atom": 13.1}, {"order": "spins opposed in all of the Sc–Sc pairs at 2.99 Å, none at 3.24 Å, half at 4.97 Å and none at 7.03 Å", "energy_meV_per_magnetic_atom": 14.7}]}, "ground_state": {"method": "r²SCAN", "program": "dft", "energy_above_hull_meV_per_atom": 98}, "notes_on_the_results": {"notes": ["By their coarse meshes of k-points, the list's energies can be several meV off.", "The magnetic order is undecided, since the lowest states are too close to rank with confidence. One of them has a net moment of 0.8 μB per formula unit, and the values are for another. Spins are parallel out to 4.40 Å, and opposed in half of the Sc–Sc pairs at 4.98 Å and in half at 5.93 Å. The spins form alternating (110) layers, 1.5 to 3.2 Å apart.", "This is the lowest state found from 13 collinear starts. The list's distances and energies, per Sc, are from rougher runs with fewer k-points, on the structure relaxed from parallel spins. With the two compared states relaxed and with the full k-points, this state lies 1.9 meV per Sc below parallel spins. The list leaves out further states, from +19.0 up."]}}